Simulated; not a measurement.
{"formula": "CsNiGaF6", "space_group": "P312", "property": "relaxed structure and formation energy", "method": {"name": "r²SCAN+U (U = 2.4 eV on Ni)", "program": "dft", "known_error": "On oxides and halides with a U in our tests, it missed measured formation enthalpies by 0.03 eV per atom and volumes by 1% on average. Its competing phases and elements may have used any of our builds. Put on one zero, their energies agreed within 0.13 meV per atom in nine of ten, but about one magnetic run in fifty ended in another state."}, "notes": ["A learned potential took the relaxation's first steps, and DFT finished it. No distortion of lower symmetry was looked for, except any that an order of spins or orbitals brings, so the crystal may be unstable against one.", "The hull is built from a list of measured and predicted phases of these elements, in the same method. Most of those were relaxed by a learned potential and then loosely by DFT, which in a few left the potential's cell as it was.", "The energies of the metals with a U, and of O₂, F₂ and Cl₂, each have a shift that is fitted to measured formation enthalpies.", "In our tests on fluorides of Cr and Co, the method favoured the metal's higher valence by about 0.2 eV per metal atom, which bears on the energy above the hull.", "The formation energy is relative to bcc Cs, Ni's fitted energy, α-Ga and F₂'s fitted energy.", "In our tests on five chlorides and bromides, the gap in r²SCAN with a U was up to 1.5 eV too narrow. We have tested no fluoride, whose gap may be several eV too narrow.", "r²SCAN+U can choose the wrong magnetic order, or give one to a crystal that really has none."], "caution": "Some of these results are doubtful; see the notes after them.", "values": {"formation_energy_eV_per_atom": -2.787, "energy_above_hull_meV_per_atom": 39, "band_gap_eV": 5.43, "gap_is_direct": false, "least_direct_gap_eV": 5.44, "density_g_per_cm3": 4.0, "volume_Å3_per_atom": 17.32, "magnetic_order": "ferromagnetic", "kind_of_order_is_decided_in_this_method": false, "net_moment_μB_per_formula_unit": 2.0, "dimensions_of_bonding": 3, "is_polar": false, "nearest_neighbours_Å": {"Ga–F": 1.9, "Ni–F": 2.02, "Cs–F": 2.97}, "neighbours": {"Cs": "6 F at 2.97 Å", "Ni": "6 F at 2.02 Å [NiF₆ octahedron, angles 76 to 97°]", "Ga": "6 F at 1.90 Å [GaF₆ octahedron, angles 82 to 97°]", "F": "1 Ga at 1.90 Å, 1 Ni at 2.02 Å (Ga–F–Ni 101°) and 1 Cs at 2.97 Å"}, "shortest_distances_of_other_pairs_Å": {"Ni–Ga": 3.02}, "lowest_mixture_of_other_formulas": [{"formula": "CsGaF4", "space_group": "Pmmn", "share_of_atoms": 0.667, "formation_energy_eV_per_atom": -3.042, "structure_is_by_analogy": true}, {"formula": "NiF2", "space_group": "P4_2/mnm", "share_of_atoms": 0.333, "formation_energy_eV_per_atom": -2.309, "structure_is_from": "the Materials Project"}], "energy_above_that_mixture_meV_per_atom": 11}, "structure": {"cell": {"a": 5.235, "c": 6.569}, "sites": [["Cs", "1a", 0, 0, 0], ["Ni", "1d", "1/3", "2/3", 0.5], ["Ga", "1f", "2/3", "1/3", 0.5], ["F", "6l", 0.3873, 0.016, 0.6635]], "relaxed_in": "r²SCAN+U (U = 2.4 eV on Ni)", "before_relaxation": {"source": "a calculated one from the Alexandria database", "space_group": "P312", "cell": {"a": 5.326, "c": 6.54}, "sites": [["Cs", "1a", 0, 0, 0], ["Ni", "1d", "1/3", "2/3", 0.5], ["Ga", "1f", "2/3", "1/3", 0.5], ["F", "6l", 0.3901, 0.0147, 0.6671]]}}, "notes_on_the_results": {"notes": ["Another state ties with parallel spins, which are shown by convention.", "The lowest orders that were compared lie within 1 meV per magnetic atom of each other, so in this method the crystal would order only below about 10 K, if at all, unless other pairs of spins couple more strongly.", "Through its 6 F, Ni shares edges with 3 Ga. Through its 6 F, Ga shares edges with 3 Ni. That count leaves out Cs.", "The crystal lies 39 meV per atom above another structure of this formula, one from the Materials Project in space group Imma. That structure has a formation energy of −2.826 eV per atom and 15.0 Å³ per atom, and is listed with 18 atoms in its primitive cell. On its own mesh of k-points, that structure's gap is 4.9 eV in r²SCAN+U (a full calculation may find another magnetic order, and a gap that differs by about 1 eV).", "The magnetic order is undecided, since the lowest states are too close to rank with confidence.", "Occupations of the d shells' natural orbitals, out of 1 for each spin, with U = 2.4 eV on Ni: Ni, majority 1.00 × 5 and minority 1.00 × 3, 0.10 × 2.", "The band gap is indirect, from M to K. Both edges of the gap belong to the minority spin. The least direct gap within one spin lies at K."]}, "run_times": {"relaxation_and_ground_state": ["The learned potential PET-OMat, first guess at the structure, which DFT may not use (9 atoms): 10 s on 4 vCPUs (AMD EPYC).", "r²SCAN+U single point, 8 runs: from 9 s (9 atoms, 81 k-points, light settings) to 31 s (9 atoms, 294 k-points, spin-polarised) on 4 vCPUs (Intel Xeon), summing to 2.3 min.", "r²SCAN+U single point, 3 runs (18 atoms, spin-polarised): from 13 s (48 k-points, light settings) to 27 s (144 k-points) on 16 vCPUs (Intel Xeon), summing to 65 s.", "r²SCAN+U relaxation (9 atoms, 81 k-points, spin-polarised, 6 steps): 39 s on 4 vCPUs (Intel Xeon).", "r²SCAN+U single point with band energies (9 atoms, 288 k-points, bands at 68 k-points, spin-polarised): 25 s on 16 vCPUs (Intel Xeon).", "r²SCAN+U single point with band energies (9 atoms, 288 k-points, bands at 19 k-points, spin-polarised): 56 s on 4 vCPUs (Intel Xeon).", "Together these used 40 vCPU-minutes."]}}